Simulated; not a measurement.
{"formula": "Y2Ge2O7", "space_group": "P4_32_12", "property": "lattice thermal conductivity", "of": {"temperature_K": 300}, "method": {"name": "the phonons' Boltzmann equation with three-phonon, four-phonon and isotope scattering, and wave-like tunnelling between branches, on forces from r²SCAN", "program": "The DFT code, phono3py 4.13 and FourPhonon 1.3, with our own scripts for the force constants", "known_error": "In our test of r²SCAN near 300 K on 44 crystals that are bonded in three dimensions, it lay typically 13% above single crystals' measured values and 50% above polycrystals', and one in ten was off by a factor of 2."}, "notes": ["The conductivity is a mean over directions, for the perfect lattice as it is at 0 K, whether or not that survives to this temperature.", "The force constants were fitted to the forces in 36 randomly displaced supercells, with Born charges found by perturbation theory with r²SCAN.", "The strongest bonds set the cubic forces' share, which says little of a loosely held atom.", "The carriers' medians are weighted by the heat that each mode carries, and that of the free path needn't be the product of the other two. These medians follow whichever modes still carry the heat, so more scattering can raise them.", "Branches are counted from the lowest at each wavevector.", "The phonons' mesh has 75 wavevectors, and a listed mode's share of the heat is that of all its equivalent wavevectors together. The modes nearest Γ also stand for the longer waves that the mesh misses, so their shares, and those of the lowest frequencies, depend on the mesh.", "Tunnelling between branches is in the conductivity, and is left out of the shares of the heat and of the medians. Tunnelling isn't calculated again for any figure in grains, with one isotope or without four-phonon scattering.", "The grains' walls are taken to scatter every phonon.", "Wavevectors q are in the reciprocal axes of the conventional cell.", "The remaining notes are on the crystal's structure and ground state.", "A real form can lie above another if it is made at high pressure or temperature. DFT can also misrank two forms, as r²SCAN puts rutile above anatase, and hcp Co above bcc.", "The gap in r²SCAN is typically 20 to 30% too narrow, by our tests."], "structure": {"cell": {"a": 6.814, "c": 12.411}, "sites": [["Y", "8b", 0.1243, 0.3527, 0.385], ["Ge", "8b", 0.0993, 0.1527, 0.8696], ["O", "4a", 0.196, 0.196, 0], ["O", "8b", 0.0313, 0.077, 0.6264], ["O", "8b", 0.0627, 0.6619, 0.3214], ["O", "8b", 0.143, 0.3151, 0.205]], "relaxed_in": "r²SCAN", "starting_structure": "a measured one from the Crystallography Open Database"}, "values": {"conductivity_W_per_m_K": 4.5, "conductivity_by_axis_W_per_m_K": {"a": 4.4, "b": 4.4, "c": 4.8}, "isotopically_pure_conductivity_W_per_m_K": 4.6, "conductivity_in_100_nm_grains_W_per_m_K": 3.1, "lattice_thermal_diffusivity_mm2_per_s": 1.9, "isochoric_heat_capacity_MJ_per_m3_K": 2.37, "heat_carriers": {"median_free_path_nm": 42, "median_speed_km_per_s": 2.9, "median_lifetime_ps": 11, "percent_of_heat_capacity_that_carries_half_the_heat": 0.67}, "frequency_below_which_heat_is_carried_cm-1": {"50%": 62, "90%": 125}, "percent_of_heat_by_frequency_cm-1": {"0 to 40": 26, "40 to 60": 19, "60 to 80": 30, "80 to 100": 12, "100 to 120": 4, "120 to 140": 2, "140 to 160": 2, "160 to 180": 1, "180 to 200": 1, "over 200": 4}, "percent_of_heat_by_branch": {"1": 28, "2": 31, "3": 10, "4": 5, "5": 10, "6": 3, "7 to 132": 15}, "modes_that_carry_the_most_heat": [{"branch": 2, "at": "q = (1/5, 0, 0)", "equivalent_wavevectors": 4, "frequency_cm-1": 32, "speed_km_per_s": 3.2, "lifetime_ps": 59, "percent_of_heat": 11.1}, {"branch": 1, "at": "q = (1/5, 0, 1/3)", "equivalent_wavevectors": 8, "frequency_cm-1": 40, "speed_km_per_s": 2.9, "lifetime_ps": 25, "percent_of_heat": 6.5}, {"branch": 1, "at": "q = (1/5, 0, 0)", "equivalent_wavevectors": 4, "frequency_cm-1": 29, "speed_km_per_s": 2.9, "lifetime_ps": 38, "percent_of_heat": 5.9}, {"branch": 2, "at": "q = (1/5, 0, 1/3)", "equivalent_wavevectors": 8, "frequency_cm-1": 55, "speed_km_per_s": 3.7, "lifetime_ps": 13, "percent_of_heat": 5.7}, {"branch": 5, "at": "q = (1/5, 0, 1/3)", "equivalent_wavevectors": 8, "frequency_cm-1": 82, "speed_km_per_s": 5.0, "lifetime_ps": 6.2, "percent_of_heat": 4.8}, {"branch": 2, "at": "q = (1/5, 1/5, 1/3)", "equivalent_wavevectors": 8, "frequency_cm-1": 63, "speed_km_per_s": 3.8, "lifetime_ps": 11, "percent_of_heat": 4.6}, {"branch": 5, "at": "q = (0, 0, 1/3)", "equivalent_wavevectors": 2, "frequency_cm-1": 64, "speed_km_per_s": 6.6, "lifetime_ps": 10, "percent_of_heat": 4.0}, {"branch": 3, "at": "q = (1/5, 0, 0)", "equivalent_wavevectors": 4, "frequency_cm-1": 66, "speed_km_per_s": 4.7, "lifetime_ps": 9.3, "percent_of_heat": 3.9}], "heat_capacity_weighted_anharmonic_linewidth_percent_of_frequency": 1.9, "cubic_forces_at_classical_thermal_displacements_percent_of_harmonic": 15, "four_phonon_percent_of_heat_carrying_phonons_scattering": 9, "tunnelling_percent_of_conductivity": 14}, "ground_state": {"method": "r²SCAN", "program": "dft", "energy_above_hull_meV_per_atom": 8, "magnetic_order": "none"}, "notes_on_the_results": {"notes": ["The conductivity would be 9% higher without four-phonon scattering, and unchanged in the relaxation-time approximation.", "Our own correction for the longest sound waves, which phono3py's mesh samples poorly, gives 20% of the conductivity.", "A separate calculation of its harmonic spectrum, by frozen waves, found no imaginary mode at its own wavevectors.", "The remaining notes are on the crystal's structure and ground state.", "The crystal lies 8 meV per atom above another structure of this formula, one from the Materials Project in space group Fd-3m."]}, "run_times": {"this_property": ["Drawing of randomly displaced supercells: 4 s on 4 vCPUs (Intel Xeon).", "r²SCAN single point, 40 runs: from 12 s (132 atoms, 2 k-points) to 94 s (220 atoms, 6 k-points) on 16 vCPUs (AMD EPYC), summing to 19 min.", "r²SCAN DFPT permittivity and Born charges with their ground state (44 atoms, 16 k-points, 16-point k-mesh for the density and further k-points of its own for the field's response): 40 s on 16 vCPUs (AMD EPYC).", "phono3py and FourPhonon, phonon Boltzmann transport with three-phonon scattering and randomly sampled four-phonon processes, after a fit of force constants to given forces (44 atoms, 75 three-phonon q-points): 3.8 min on 16 vCPUs (AMD EPYC).", "Together these used 6.4 vCPU-hours."]}}